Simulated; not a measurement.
{"formula": "BaIn2Sb4", "space_group": "Pnma", "property": "orbital make-up of the electronic states", "method": {"name": "r²SCAN+rVV10, with Löwdin's projections of the states", "program": "our DFT code", "known_error": "In our tests on 61 crystals, our DFT code and VASP agreed within 0.05 eV on a centre and 1 point on a share nine times in ten, but another choice of orbitals often changes a share by 10 to 60% of itself, and typically moves a centre by 0.1 eV, or by 0.3 for an early metal's d and 0.7 for a metal's p."}, "notes": ["Our DFT code projects the states on free atoms' orbitals, made orthogonal by Löwdin's method, and our own script averages over energy, so counts and shares are approximate.", "A shell's centre is the mean energy of the middle 80% of its filled states, over all its element's atoms, and its marks are the means around their 10% and 90% points. Its count includes its share of the bonds, so a formally empty shell has one too.", "Energies are from the valence-band top, and states are counted down to −17 eV. A shell may have gaps between its marks, so its centre is a mean and needn't be a level. Weight in a distant band can pull a mark far out, and the centre too.", "The shares of the highest filled and the lowest empty state are means over any states that are degenerate with them. Those within 0.3 eV can differ, since a flatter band nearby can outweigh that state.", "The rest of the states lies in shells that aren't named, such as most elements' outer s, or in no orbital, as between the atoms. Most metals' empty p shells aren't projected on, so their neighbours' counts and shares take in part of that weight.", "The empty d shell of Ba is projected on for the shares, and not for the counts.", "The d shell of Ba is wide enough to take in part of the neighbours' states, so its weight in the filled states can be too high.", "These states are calculated without spin–orbit coupling, which would split Ba 5p, In 5p and Sb 5p."], "caution": "The crystal's structure or ground state is in some doubt; see the notes after the results.", "structure": {"cell": {"a": 10.237, "b": 4.537, "c": 19.633}, "sites": [["Ba", "4c", 0.2503, 0.25, 0.0452], ["In", "4c", 0.351, 0.25, 0.3638], ["In", "4c", 0.3762, 0.25, 0.7297], ["Sb", "4c", 0.0224, 0.25, 0.6425], ["Sb", "4c", 0.1037, 0.25, 0.4288], ["Sb", "4c", 0.2951, 0.25, 0.2245], ["Sb", "4c", 0.4988, 0.25, 0.5977]], "relaxed_in": "r²SCAN+rVV10", "starting_structure": "a calculated one from the Materials Project"}, "values": {"filled_shells": {"Ba 5p": {"electrons_per_atom": 6.0, "centre_eV": -14.12, "lower_mark_eV": -14.2, "upper_mark_eV": -13.8}, "In 5s": {"electrons_per_atom": 1.2, "centre_eV": -5.86, "lower_mark_eV": -10.0, "upper_mark_eV": -3.0}, "In 5p": {"electrons_per_atom": 1.8, "centre_eV": null, "lower_mark_eV": null, "upper_mark_eV": -1.1}, "Sb 5s": {"electrons_per_atom": 1.7, "centre_eV": -9.09, "lower_mark_eV": -11.0, "upper_mark_eV": -4.5}, "Sb 5p": {"electrons_per_atom": 3.6, "centre_eV": -2.54, "lower_mark_eV": -6.0, "upper_mark_eV": -0.8}}, "shares_within_0.3_eV_of_the_valence_band_top_percent": {"Sb 5p": 78, "In 5p": 9, "Ba 5d": 5, "Sb 5s": 3, "In 5s": 2, "the rest": 3}, "shares_within_0.3_eV_of_the_conduction_band_bottom_percent": {"Sb 5p": 49, "Ba 5d": 15, "In 5s": 12, "Sb 5s": 12, "In 5p": 6, "the rest": 6}, "shares_of_the_highest_filled_state_percent": {"Sb 5p": 83, "In 5p": 8, "In 5s": 3, "Ba 5d": 3, "Sb 5s": 1, "the rest": 2}, "shares_of_the_lowest_empty_state_percent": {"Sb 5p": 45, "Ba 5d": 18, "In 5s": 17, "Sb 5s": 13, "In 5p": 1, "the rest": 6}}, "ground_state": {"method": "r²SCAN+rVV10", "program": "our DFT code", "energy_above_hull_meV_per_atom": 1, "magnetic_order": "none"}, "notes_on_the_results": {"notes": ["Part of In 5p lies far down, among the s bands, which pull its lower mark down to −9.8 eV, and can pull its centre too, which comes out at −4.00 eV, so neither is given as a value.", "The highest energy at which Ba 5p holds most of the states is −13.92 eV, and the next band begins 2.35 eV above that.", "The remaining notes are on the crystal's structure and ground state.", "In r²SCAN+rVV10, a gap as narrow as this crystal's is often half the real one, or less."]}, "run_times": {"this_property": ["Our DFT code, r²SCAN+rVV10 single point with density of states, 2 runs (28 atoms, 63 k-points, 216-point k-mesh for the density of states): 2.2 to 2.5 min each on 16 vCPUs (AMD EPYC).", "Of these, the runs added for the analysis of the shells (methods run: r²SCAN+rVV10) used 35 vCPU-minutes.", "Of these, the runs added for the analysis of the band edges (methods run: r²SCAN+rVV10) used 39 vCPU-minutes.", "A calculation may also rest on runs that weren't added for it."]}}